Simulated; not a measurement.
{"step": "ZrCp2Cl2* + SiI3* → ZrCp2Cl* + SiClI3*", "abbreviations": {"Cp": "cyclopentadienyl, C5H5"}, "face": "ZrSi₂(021)", "about": "Part of a network of reactions for the thermal atomic layer deposition of ZrSi2 on itself. The slab was cut from the crystal at rev-vdW-DF2's lattice (a = 3.698, b = 14.789, c = 3.674 Å), and is 8.9 Å thick, with its lowest 56% of atoms held and Si outermost. In rev-vdW-DF2 it had the lowest surface energy, by only 2.8%, of 36 endings of 9 low-index faces that aren't polar, each in its smallest cell, at chemical potentials midway between those of the film's equilibria with its two neighbouring solids. In rev-vdW-DF2's tests of this slab with Cl, CO and an adatom, a finer k-mesh than the energies' moved an energy of adsorption by up to 0.02 eV (1.3%), a wider cell (where the site was the same) by 0.03 eV (2.3%), and more held layers by 0.10 eV (7.1%), where the percentages are of those energies' mean size. By rev-vdW-DF2's static energies this ending would take up more Si even at the film's Si-poor limit, so a lone fragment here binds to a face that would probably be partly covered.", "method": "Plane-wave PAW DFT in our DFT code. rev-vdW-DF2 made the structures and vibrations, from starts that learned potentials proposed, and r²SCAN+rVV10, optB88-vdW and RPBE are single points on those structures. optB88-vdW is close kin to rev-vdW-DF2, so their agreement shows little, and RPBE has no dispersion, so it binds large fragments too weakly. A star marks what is adsorbed. Each fragment is alone in its cell on a clean face, where a film that grows is crowded and rough. Energies are electronic, with no zero-point energy unless they say so. The slab is Zr30Si60, with its lowest 50 atoms held, in a cell of 1.53 nm² by 27.5 Å, with a dipole correction. Its k-mesh is 2×2 shifted for structures and 2×2 shifted for energies, which are extrapolated from a Gaussian smearing of 0.2 eV. Each energy had a search for lower electronic states. rev-vdW-DF2's also tested for a magnet, and the other methods have spin only where it found one. Wavenumbers are with the slab held still, so by the reduced mass the stretch of a bond to one of its atoms is too low, by up to about half where that atom is much the lighter. Reactants and products are each at their lowest found, and apart, from runs that aren't among those timed here. For a metal complex that any cycle doses, a whole silane, H2, O2, O3 and N2O, that is only among the forms in which it lands from the gas. Atoms count as bonded within 1.22 times the sum of their covalent radii plus 0.1 Å, and hollows of different stacking aren't told apart.", "search": "The learned potential PET-MAD began 18 scans and 40 guesses with the bonds half made, and refined the lowest. Another learned potential climbed from 32 copies of the lowest tops. A second search began from a low pose of ZrCp2Cl2* that DFT had relaxed. DFT tried 3 of the lowest paths, and a lower one may exist. Moves between sites and conformers are taken to be faster than the step. One calculator jumped between all these structures, which is the likely cause of any warning on its trajectory's energy.", "known_errors": ["Against 15 barriers of small molecules on Ru, Rh, Ir and NiAl, derived from measurements (three are those of functionals that match molecular beams, one of them RPBE), the mean absolute error was 0.41 eV (46% of the mean size) in rev-vdW-DF2, 0.50 (55%) in r²SCAN+rVV10, 0.35 (39%) in optB88-vdW and 0.16 (18%) in RPBE. On average rev-vdW-DF2 put the 7 from the gas 0.56 eV (77%) too low, the 5 splittings on the surface 0.29 eV (31%) too low and the 3 recombinations 0.28 eV (22%) too high. In rev-vdW-DF2, 29 differences between them of over 0.2 eV (0.87 on average) were 58% off, and 86% had the right sign. So rev-vdW-DF2 missed our pass mark (0.2 eV and 25%, with differences under 50% off and 85% right in sign). RPBE met it. Trends between faces are barely tested. No measured case had a halogen, a precursor or a large ligand, or was on Mo or a silicide.", "In all 26 whole reactions that were checked against tabulated enthalpies (of metal halides, carbonyls and RuO₄), all four methods put the way from the gaseous precursor to the film too far uphill, by a mean 1.6 to 1.9 eV a molecule (47% to 57% of the mean size). Their spread doesn't show this error, and how it's shared among the steps is unknown.", "A random 162 steps were searched again on PET-MAD alone, about three times as hard and from another seed. In rev-vdW-DF2 its top was over 0.1 eV lower (about 14% of a typical barrier) in 24, and that much higher in 11. Only 10 of the lower ones were converged saddles that lead to the products, and those were at most 0.5 eV lower.", "As a test of the program alone, VASP made r²SCAN+rVV10 single points on the same structures for 1099 steps of smaller fragments without spin. Its barriers differed from our DFT code's by a mean 0.004 eV (0.6% of their mean size), and by at most 0.03."], "outcome": "On the lowest proposed path DFT couldn't converge this step's saddle, so the barrier is only an estimate, which may be too high or too low. The top is no stationary point: DFT relaxed it with its reacting coordinates held where PET-MAD's path was highest, and with springs on any other bond within the adsorbate that was about to part. ", "reaction_energy_eV": {"rev-vdW-DF2": 1.22, "r²SCAN+rVV10": 1.45, "optB88-vdW": 1.27, "RPBE": 0.99, "range": "0.46 eV, 37% of their mean size (0.23 eV without RPBE)", "signs": "agree"}, "in_rev-vdW-DF2": {"apart": {"ZrCp2Cl2*": "Zr to 1 Si; Cl to 1 Zr (×2)", "SiI3*": "Si to 1 Si; I to 1 Zr (×2)", "ZrCp2Cl*": "Zr to 1 Si; Cl to 1 Zr", "SiClI3*": "I to 1 Zr (×3)"}, "at_the_top": {"bonds_to_the_slab_Å": {"Zr1–Si(s)": [2.8], "Cl22–Zr(s)": [2.77], "Cl23–Zr(s)": [2.84], "I24–Zr(s)": [3.17], "Si25–Si(s)": [2.48], "I27–Zr(s)": [3.09]}, "own_bonds_Å": {"Zr1–C2": 2.55, "Zr1–C4": 2.5, "C2–C4": 1.41, "Zr1–C6": 2.49, "C4–C6": 1.43, "Zr1–C8": 2.55, "C6–C8": 1.42, "Zr1–C10": 2.57, "C2–C10": 1.42, "C8–C10": 1.42, "Zr1–C12": 2.54, "Zr1–C14": 2.53, "C12–C14": 1.41, "Zr1–C16": 2.5, "C14–C16": 1.43, "Zr1–C18": 2.52, "C16–C18": 1.42, "Zr1–C20": 2.51, "C12–C20": 1.42, "C18–C20": 1.42, "Zr1–Cl22": 2.56, "Zr1–Cl23": 3.12, "Cl23–Si25": 2.54, "I24–Si25": 2.64, "Si25–I26": 2.62, "Si25–I27": 2.63}, "bader_charge_e": -0.55, "bader_charges_e": {"Zr1": 1.92, "C2": -0.12, "C4": -0.15, "C6": -0.16, "C8": -0.13, "C10": -0.16, "C12": -0.12, "C14": -0.15, "C16": -0.16, "C18": -0.13, "C20": -0.15, "Cl22": -0.68, "Cl23": -0.66, "I24": -0.37, "Si25": 0.86, "I26": -0.42, "I27": -0.41}, "work_function_eV": {"clean": 4.93, "with_it": 4.15}, "d_band_centre_of_the_bonded_atoms_when_clean_eV": 1.3, "largest_move_of_a_slab_atom_Å": 0.18, "wavenumbers_cm-1": "67i 28 33 38 41 44 51 61 65 71 74 75 79 85 88 94 96 132 141 153 168 179 184 208 234 253 265 266 271 299 307 324 334 589 592 594 598 795 806 808 814 815 828 829 830 833 835 894 900 908 911 998 1002 1010 1011 1043 1047 1056 1057 1126 1128 1241 1245 1356 1357 1363 1366 1420 1422 1429 1432 3055 3099 3116 3129 3132 3135 3136 3145 3153 3156", "structure_Å": "Zr1 0.00 0.00 2.74; C2 -2.23 -0.98 3.50; H3 -2.42 -2.04 3.35; C4 -1.60 -0.39 4.62; H5 -1.24 -0.92 5.50; C6 -1.55 1.02 4.41; H7 -1.14 1.77 5.08; C8 -2.16 1.29 3.16; H9 -2.29 2.27 2.71; C10 -2.56 0.05 2.59; H11 -3.11 -0.09 1.66; C12 2.39 -0.80 3.10; H13 2.77 -1.61 2.48; C14 2.46 0.58 2.81; H15 2.93 1.03 1.94; C16 1.83 1.28 3.88; H17 1.72 2.36 3.96; C18 1.39 0.32 4.83; H19 0.89 0.54 5.76; C20 1.70 -0.97 4.33; H21 1.47 -1.92 4.81; Cl22 -0.04 -2.39 1.82; Cl23 0.20 2.89 1.58; I24 -2.65 5.80 1.91; Si25 -0.04 5.39 1.96; I26 0.09 4.92 4.53; I27 1.51 7.51 2.11; Si(s) 0.22 0.43 -0.01; Zr(s) 0.34 -2.23 -0.93; Zr(s) -0.07 2.87 -1.25; Zr(s) -2.83 5.32 -1.22; Si(s) -0.06 5.56 -0.52; Zr(s) 1.75 7.65 -0.97"}}, "notes": ["SiClI3* is taken as it lands from the gas, with no full bond from its Si to the slab. A form with one may be much lower, and may be the one in which it lands on another face.", "Whatever has over nine atoms other than H is in a wider cell than the rest. Each energy is taken against its own cell's clean slab.", "In rev-vdW-DF2, r²SCAN+rVV10, optB88-vdW, RPBE the top lies below the reactants or the products, so the barrier is only the rise to the higher of those."], "run_times": ["a search for a fragment's poses with the learned potential PET-MAD (113 atoms): 1,289 s on 16 vCPUs (Intel Xeon).", "a search for a step's saddles with the learned potential PET-MAD, 2 runs (117 atoms): 2,569 to 5,350 s each on 16 vCPUs (AMD EPYC, Intel Xeon).", "rev-vdW-DF2 search for a saddle and its ends in our DFT code, with the learned potential PET-MAD choosing the steps, 2 runs (117 atoms): 1,380 to 4,574 s each on 16 vCPUs (AMD EPYC, Intel Xeon).", "rev-vdW-DF2 relaxation of a slab in our DFT code (90 atoms): 52 s on 16 vCPUs (AMD EPYC).", "rev-vdW-DF2 single point on a slab in our DFT code, with a search for lower electronic states, 3 runs (90 to 117 atoms): 38 to 418 s each on 16 vCPUs (AMD EPYC, Intel Xeon).", "r²SCAN+rVV10 single point on a slab in our DFT code, with a search for lower electronic states, 2 runs (90 to 117 atoms): 129 to 313 s each on 16 vCPUs (AMD EPYC, Intel Xeon).", "optB88-vdW single point on a slab in our DFT code, with a search for lower electronic states, 2 runs (90 to 117 atoms): 42 to 82 s each on 16 vCPUs (Intel Xeon).", "RPBE single point on a slab in our DFT code, with a search for lower electronic states, 2 runs (90 to 117 atoms): 39 to 58 s each on 16 vCPUs (AMD EPYC, Intel Xeon).", "searches for saddles and their ends with a learned potential, and not DFT (117 atoms): 23 s on one shared H100.", "rev-vdW-DF2 force constants of an adsorbate by finite differences in our DFT code, 5 runs (117 atoms): 586 to 5,991 s each on 16 vCPUs (AMD EPYC, Intel Xeon)."]}